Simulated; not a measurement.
{"fragment": "HCOO", "formula": "CHO2", "face": "Ru(10-11)", "about": "Part of a network of reactions for the thermal atomic layer deposition of Ru on itself. The slab was cut from the crystal at rev-vdW-DF2's lattice (a = 2.711, c = 4.276 Å), and is 6.5 Å thick, with its lowest 50% of atoms held. In rev-vdW-DF2 its surface energy is 10% above that of the lowest face that was tried, (0001). In rev-vdW-DF2's tests of this slab with Cl, CO and an adatom, a finer k-mesh than the energies' moved an energy of adsorption by up to 0.02 eV (1.0%), a wider cell (where the site was the same) by 0.008 eV (0.4%), and more held layers by 0.09 eV (4.8%), where the percentages are of those energies' mean size.", "method": "Plane-wave PAW DFT. rev-vdW-DF2 made the structures and vibrations, from starts that learned potentials proposed, and r²SCAN+rVV10, optB88-vdW and RPBE are single points on those structures. optB88-vdW is close kin to rev-vdW-DF2, so their agreement shows little, and RPBE has no dispersion, so it binds large fragments too weakly. A star marks what is adsorbed. Each fragment is alone in its cell on a clean face, where a film that grows is crowded and rough. Energies are electronic, with no zero-point energy unless they say so. The slab is Ru56, with its lowest 28 atoms held, in a cell of 0.93 nm² by 22.5 Å, with a dipole correction. Its k-mesh is 2×2 shifted for structures and 3×3 for energies, which are extrapolated from a Gaussian smearing of 0.2 eV. Each energy had a search for lower electronic states. rev-vdW-DF2's also tested for a magnet, and the other methods have spin only where it found one. Free molecules and solids were relaxed in rev-vdW-DF2 too, in cells and meshes of their own, and each method has one cutoff for them and the slab. Atoms count as bonded within 1.22 times the sum of their covalent radii plus 0.1 Å, and hollows of different stacking aren't told apart. Wavenumbers are with the slab held still, so by the reduced mass the stretch of a bond to one of its atoms is too low, by up to about half where that atom is much the lighter.", "search": "The learned potential PET-MAD relaxed 112 starts, which were made by docking it at random sites. It then tried 64 changes to the lowest. Another learned potential relaxed 144 more starts. DFT relaxed 5 of the proposed structures.", "known_errors": ["Against 9 binding energies of H, O and small molecules on Ru, Rh and Ir, derived from measurements, the mean absolute error was 0.33 eV (29% of the mean size) in rev-vdW-DF2, 0.49 (43%) in r²SCAN+rVV10, 0.33 (29%) in optB88-vdW and 0.29 (25%) in RPBE. In rev-vdW-DF2, all of them were too strong. RPBE's error is mostly that of NH₃ and two alkanes, which it binds too weakly or not at all. In rev-vdW-DF2, 7 differences between them of over 0.2 eV (0.61 on average) were 25% off, and 100% had the right sign. So rev-vdW-DF2 missed our pass mark (0.2 eV and 25%, with differences under 50% off and 85% right in sign). Trends between faces are barely tested. No measured case had a halogen, a precursor or a large ligand, or was on Mo or a compound.", "A random 75 early fragments were searched again, about three times as hard and from another seed. In rev-vdW-DF2 that found a state over 0.1 eV lower (3% of a mean formation energy) in 6 of them, by at most 0.8 eV. The larger ones among them had had about 50 to 65 starts on PET-MAD, where later ones have 112."], "first_starts_that_became_something_else_on_PET-MAD": {"CO2* + H*": 2}, "formation_energy_eV": {"reaction": "2 H2O(g) + CH4(g) → HCOO* + 3.5 H2(g)", "rev-vdW-DF2": 0.52, "r²SCAN+rVV10": 0.61, "optB88-vdW": 0.37, "RPBE": 1.34, "range": "0.97 eV, 137% of their mean size (0.24 eV without RPBE)", "signs": "agree"}, "in_rev-vdW-DF2": {"bonded": "O to 1 Ru (×2)", "bonds_to_the_slab_Å": {"O1–Ru(s)": [2.08], "O4–Ru(s)": [2.08]}, "own_bonds_Å": {"O1–C2": 1.27, "C2–H3": 1.1, "C2–O4": 1.27}, "bader_charge_e": -0.58, "bader_charges_e": {"O1": -1.11, "C2": 1.57, "H3": 0.08, "O4": -1.11}, "work_function_eV": {"clean": 5.2, "with_it": 4.89}, "d_band_centre_of_the_bonded_atoms_when_clean_eV": -1.37, "largest_move_of_a_slab_atom_Å": 0.09, "wavenumbers_cm-1": "66 119 135 316 332 353 732 952 1300 1324 1478 2968", "poses_and_their_eV_above_it_on_the_structures_mesh": [["O to 1 Ru (×2)", 0.0], ["O to 2 Ru (×2); C to 2 Ru", 0.08], ["O to 1 Ru (×2)", 0.13], ["O to 1 Ru (×2)", 0.17], ["O to 1 Ru; O to 2 Ru", 0.23]], "structure_Å": "O1 0.00 0.00 2.13; C2 0.01 1.13 2.70; H3 0.02 1.13 3.81; O4 0.01 2.27 2.14; Ru(s) -0.06 -0.25 0.07; Ru(s) -0.06 2.51 0.07"}, "run_times": ["a search for a fragment's poses with the learned potential PET-MAD (60 atoms): 326 s on 16 vCPUs (AMD EPYC).", "relaxations with a learned potential, and not DFT (60 atoms): 27 s on one shared H100.", "rev-vdW-DF2 relaxation of a slab, 6 runs (56 to 60 atoms): 27 to 123 s each on 16 vCPUs (AMD EPYC, Intel Xeon).", "rev-vdW-DF2 single point on a slab, with a search for lower electronic states, 4 runs (56 to 60 atoms): 19 to 712 s each on 16 vCPUs (AMD EPYC, Intel Xeon).", "r²SCAN+rVV10 single point on a slab, with a search for lower electronic states, 2 runs (56 to 60 atoms): 134 to 255 s each on 16 vCPUs (AMD EPYC, Intel Xeon).", "optB88-vdW single point on a slab, with a search for lower electronic states, 2 runs (56 to 60 atoms): 36 to 45 s each on 16 vCPUs (AMD EPYC).", "RPBE single point on a slab, with a search for lower electronic states, 2 runs (56 to 60 atoms): 65 to 106 s each on 16 vCPUs (Intel Xeon).", "rev-vdW-DF2 force constants of an adsorbate by finite differences in the DFT code (60 atoms): 836 s on 16 vCPUs (Intel Xeon)."]}